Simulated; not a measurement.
{"formula": "PtAuZn", "space_group": "P2/m", "property": "Mössbauer parameters", "of": {"nucleus": "197Au"}, "method": {"name": "r²SCAN", "program": "dft", "known_error": "Those of linear gold(I) were 11 to 38% too small, and those of square-planar gold(III) up to 1.9 mm/s off, most of all where the measured one is near zero."}, "notes": ["Spin–orbit coupling is left out, which can move the gradients at and beside Pt and Au. In our tests it moved some heavy elements' by next to nothing, and Bi's in Bi₂Se₃ by over half."], "values": {"sites": {"Au1": {"isomer_shift_mm_per_s": null, "quadrupole_splitting_mm_per_s": -1.93, "Vzz_1e21_V_per_m2": -16.6, "asymmetry": 0.77, "Vzz_axis": "at 45° to its shortest bond (to Au)"}, "Au2": {"isomer_shift_mm_per_s": null, "quadrupole_splitting_mm_per_s": 0.93, "Vzz_1e21_V_per_m2": 8.44, "asymmetry": 0.46, "Vzz_axis": "towards a neighbouring Zn"}}}, "structure": {"cell": {"a": 4.66, "b": 2.915, "c": 6.814, "beta": 93.82}, "sites": [["Pt", "2m", 0.2944, 0, 0.6496], ["Au", "1a", 0, 0, 0], ["Au", "1e", 0.5, 0.5, 0], ["Zn", "2n", 0.1987, 0.5, 0.3374]], "relaxed_in": "r²SCAN", "starting_structure": "a calculated one from the Alexandria database"}, "ground_state": {"method": "r²SCAN", "program": "dft", "energy_above_hull_meV_per_atom": 83, "magnetic_order": "none"}, "notes_on_the_results": {"notes": ["The parameters are for atoms at rest. Velocities are for the γ ray of 77.3 keV. The splitting has the sign of eQVzz, for the ground level's tabulated quadrupole moment Q of +547 mb (Stone, IAEA, INDC(NDS)-0833, 2021). A site's number counts its element's sites in the structure's order.", "At Au1 the isomer shift comes out as +0.66 mm/s.", "At Au2 the isomer shift comes out as −0.04 mm/s.", "By Löwdin's projections in the DFT code, Au1's d orbitals hold 9.74 electrons, and dxy + dx²−y² − (dxz + dyz)/2 − dz² is +0.02, with z along the axis of Vzz; Au2's d orbitals hold 9.76 electrons, and dxy + dx²−y² − (dxz + dyz)/2 − dz² is 0.00, with z along the axis of Vzz. These counts move charge from anions to cations, so they compare only between sites with like neighbours, and to about 0.03 electron. A positive imbalance makes Vzz more positive, but uneven p orbitals, which aren't counted, often outweigh it.", "The isomer shift is against a source in Pt, from the density at the nucleus by a straight line that is fitted to the measured shifts of 12 sites. It misses those by nearly a fifth of their range, so the shift isn't given as a value."]}, "run_times": {"this_property": ["r²SCAN single point with electric field gradients (6 atoms, 4,212 k-points): 22 s on 16 vCPUs (Intel Xeon).", "r²SCAN single point with electric field gradients on a coarser k-mesh as a check (6 atoms, 1,936 k-points): 60 s on 4 vCPUs (Intel Xeon).", "r²SCAN single point (6 atoms, 960 k-points): 41 s on 4 vCPUs (Intel Xeon).", "Together these used 13 vCPU-minutes."]}}